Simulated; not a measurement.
{"formula": "Mg2CoF6", "space_group": "R3", "property": "piezoelectric response", "method": {"name": "r²SCAN+U (U = 2.3 eV on Co), from the Berry phases and stresses of strained cells, the Born charges and the vibrations at Γ, at 0 K, with those charges from Berry phases, and with the electronic permittivity in HSE06, in its magnetic order", "program": "dft", "known_error": "In our tests of r²SCAN on three crystals like wurtzite, d₃₃ was 2 to 20% from the measured one, and a soft crystal's coefficients, or those whose electrons' and atoms' parts largely cancel, can be much further off; none of those tests was on a magnet."}, "notes": ["Perturbation theory here doesn't take r²SCAN with spin, so the electronic permittivity, on which k² and g rest in part, is HSE06's. In our tests HSE06's electronic permittivity was 5% below the measured one in MnO, and 7 to 25% below PBEsol+U's in four oxides.", "The coefficients are the independent ones of one domain, in Voigt's notation, with x along a and y in the plane of a and b. e is for a held strain, and d for a free crystal. Both change sign in the inverted crystal.", "The remaining notes are on the crystal's structure and ground state.", "In our tests on five chlorides and bromides, the gap in r²SCAN with a U was up to 1.5 eV too narrow. We have tested no fluoride, whose gap may be several eV too narrow.", "r²SCAN+U can choose the wrong magnetic order, or give one to a crystal that really has none."], "caution": "The crystal's structure or ground state is in some doubt; see the notes after the results.", "structure": {"cell": {"a": 5.173, "c": 13.943}, "sites": [["Mg", "3a", 0, 0, 0], ["Mg", "3a", 0, 0, 0.198], ["Co", "3a", 0, 0, 0.5049], ["F", "9b", 0.0115, 0.3399, 0.5916], ["F", "9b", 0.0308, 0.6286, 0.7666]], "relaxed_in": "r²SCAN+U (U = 2.3 eV on Co)", "starting_structure": "a calculated one from the Alexandria database"}, "values": {"largest_longitudinal_e_C_per_m2": 0.1, "largest_longitudinal_d_pC_per_N": 1.6, "largest_shear_d_pC_per_N": 4.2, "size_of_hydrostatic_d_pC_per_N": 0.4, "largest_longitudinal_g_mV_m_per_N": 38.7, "largest_thickness_coupling_k2_percent": 0.2, "largest_shear_thickness_coupling_k2_percent": 0.9, "largest_clamped_film_e31f_C_per_m2": 0.22, "largest_harvesting_figure_GPa": 1.2, "e_C_per_m2": {"e11": 0.06, "e14": 0.14, "e15": -0.09, "e22": -0.03, "e31": 0.03, "e33": 0.02}, "d_pC_per_N": {"d11": 1.2, "d14": 3.8, "d15": -2.3, "d22": -0.4, "d31": 0.2, "d33": 0.0}, "elastic_constants_GPa": {"C11": 112, "C12": 44.8, "C13": 44.2, "C33": 112, "C44": 39.3, "C14": -4.3, "C15": 1.5}}, "ground_state": {"method": "r²SCAN+U", "program": "dft", "energy_above_hull_meV_per_atom": 85, "magnetic_order": "ferromagnetic", "kind_of_order_is_decided_in_this_method": false}, "notes_on_the_results": {"notes": ["The longitudinal e is largest in size along (x, y, z) = (0.33, 0.86, 0.40), at −0.10 C/m². Of that, +0.04 comes from the electrons with the atoms held, and −0.14 from the atoms' shifts, to which the vibration at 374 cm⁻¹ (60% F and 40% Mg, by kinetic energy) gives −0.11.", "A plate's most nearly longitudinal thickness vibration has a coupling k² of up to 0.2%, with the plate's normal along (x, y, z) = (0.36, 0.86, 0.35). Along it, the static permittivity with the cell held is 4.7, and the stiffness against stretching is 115 GPa. A shear thickness vibration's k² is up to 0.9%, with the normal along (x, y, z) = (−0.03, 0.90, 0.44). Its motion is along (x, y, z) = (0.99, −0.02, 0.11), with an e of 0.11 C/m² in size and a stiffness at zero field of 31.2 GPa. The static permittivity along that normal is 4.7.", "In a film that its substrate holds in the plane, the transverse coefficient e₃₁,f, which is the charge on its faces for a stretch in the plane, is up to 0.22 C/m² in size, with the film's normal along (x, y, z) = (−0.95, 0.00, 0.33). With that normal, e₃₁,f is +0.22 C/m² for a stretch along (x, y, z) = (−0.22, 0.73, −0.64), against −0.03 for one across that. Of the +0.22, −0.04 comes from the electrons with the atoms held, and +0.26 from the atoms' shifts, which follow the vibration at 236 cm⁻¹ (58% F and 34% Co, by kinetic energy). The harvesting figure e₃₁,f²/ε is up to 1.2 GPa, with the normal along (x, y, z) = (−0.95, 0.00, 0.32), where the film's relative permittivity is 4.7.", "In size, the largest longitudinal d is 1.6 pC/N, along (x, y, z) = (0.38, 0.85, 0.37). The largest voltage coefficient g of a plate with electrodes on its faces, which is d over the free crystal's permittivity, both along its normal, is 38.7 mV m/N, along (x, y, z) = (0.38, 0.85, 0.36). The largest shear coefficient of any cut is 4.2 pC/N in size, with the field along (x, y, z) = (0.00, −0.95, 0.31), and the shear in the plane normal to the field. The hydrostatic coefficient, which is the polarisation that an equal pressure on all sides gives, is 0.4 pC/N in size. For a field along the polar axis, in whichever sense gives the larger result, the least of the three principal strain coefficients is 0.0 pC/N. That is no further from zero than its error of 0.8 pC/N, so its sign isn't settled.", "For comparison, the crystal was relaxed again and calculated wholly in PBEsol, with a U of 3.32 eV on Co. Its volume there is 1.0% larger. Its gap on the k-mesh is then 3.47 eV. That gives a largest longitudinal e of 0.11 C/m² and d of 1.7 pC/N. That relaxation, and any run in PBEsol with phonons or Berry phases, count in this record's times, but not in its values.", "The remaining notes are on the crystal's structure and ground state.", "The magnetic order is undecided, since the lowest states are too close to rank with confidence."]}, "run_times": {"this_property": ["r²SCAN+U finite-difference Γ-point phonons with their ground state (9 atoms, 98 k-points, spin-polarised): 2.1 min on 16 vCPUs (Intel Xeon).", "r²SCAN+U single point with Berry-phase polarisation, 24 runs (9 atoms, 5×5×5 k-mesh, spin-polarised): 7 to 21 s each on 4 vCPUs (AMD EPYC), summing to 6.5 min.", "HSE06 single point (9 atoms, 3×3×3 k-mesh, spin-polarised): 14 s on 16 vCPUs (AMD EPYC).", "HSE06 DFPT permittivity and Born charges with their ground state (9 atoms, 3×3×3 k-mesh, further k-points of its own for the field's response, spin-polarised): 84 s on 16 vCPUs (Intel Xeon).", "PBEsol+U single point, 5 runs (9 atoms, spin-polarised): from 5 s (4×4×4 k-mesh, light settings) to 21 s (7×7×7 k-mesh) on 4 vCPUs (Intel Xeon), summing to 65 s.", "PBEsol+U search for the lowest filling of the orbitals, 2 runs (9 atoms, spin-polarised, light settings): 7 s (25 k-points) and 13 s (3×3×3 k-mesh) on 4 vCPUs (Intel Xeon).", "PBEsol+U relaxation (9 atoms, 98 k-points, spin-polarised, 6 steps): 26 s on 4 vCPUs (Intel Xeon).", "PBEsol+U single point with band energies, 2 runs (9 atoms, 7×7×7 k-mesh, spin-polarised): 28 s (bands at 33 k-points) and 34 s (bands at 93 k-points) on 4 vCPUs (Intel Xeon).", "PBEsol+U DFPT Γ-point phonons, permittivity and Born charges with their ground state (9 atoms, 98 k-points, spin-polarised): 2.1 min on 16 vCPUs (Intel Xeon).", "PBEsol+U single point with Berry-phase polarisation, 5 runs (9 atoms, 5×5×5 k-mesh, spin-polarised): 5 to 10 s each on 4 vCPUs (AMD EPYC), summing to 45 s.", "Together these used 2.2 vCPU-hours."]}}